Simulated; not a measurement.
{"series": "HfO2 with 2n Y on cation sites and n anion vacancies, in a cell of 32 formula units, as a (001) film at +2% strain", "what_changes": "the number n", "about": "These values are gathered from the members' own records, and the series may have further members that aren't given here. A pair of members is compared in the methods that have both. The methods disagree on it if two put it in opposite orders, each by more than any stated margin, and it's otherwise too close to tell if one is within that margin. Signs are counted likewise. A percentage is null where the mean size is within the margin. Agreement between methods doesn't show that they're right.", "quantities": [{"quantity": "the monoclinic (P2₁/c) phase's energy over that of the polar phase in the film's named orientation, in meV per formula unit", "methods_and_checks": ["DFT, from structures that the learned potential PET-MAD proposed. Each semilocal functional has its own relaxations, and any other method is a single point on those of r²SCAN+rVV10. A film is a bulk cell, strained from its own composition's stress-free polar phase. This phase takes its lowest orientation on that plane in r²SCAN+rVV10, while the polar one that it's set against isn't turned. The other methods mostly keep that orientation, which needn't be their lowest. The nearest checks against measurements follow, for r²SCAN+rVV10. The tetragonal phase's energy over the monoclinic's at 0 K, against the heats of that change in hot HfO2 and ZrO2: 28% too high on 2 values (mark 30%); the change is 98% off. This missed our marks. Whether the dopants with which one lab found a high remanent polarisation (Y, La, Sr, Ba, Nd, Sm and Er) favour polar over monoclinic HfO2, at 6.25%, more than those with a low one (Al, Ga, In, Mg, Co and Ni): 42 of 42 pairs go the right way. This met our marks. The order within either group wasn't tested. Which way HfO2's phases move with more Y, Sr, Ba, Mg or Ce, against experiment: 5 of 6 go the right way. This met our marks. The wrong one is Mg's."], "members": [{"member": "n = 0 (Hf32O64)", "r²SCAN+rVV10": -77.5, "r²SCAN": -95.2, "PBEsol": -92.9, "LDA": -82.9, "HSE06": -94.9, "RPA@r²SCAN": -79.7}, {"member": "n = 1 (Hf30Y2O63)", "r²SCAN+rVV10": -64.5, "r²SCAN": -80.9, "PBEsol": -79.8, "LDA": -69.6, "HSE06": -82.6}, {"member": "n = 2 (Hf28Y4O62)", "note": "The polar phase isn't kept in r²SCAN.", "PBEsol": -63.5, "LDA": -53.1, "HSE06": -65.9}]}, {"quantity": "the tetragonal (P4₂/nmc) phase's energy over that of the polar phase in the film's named orientation, in meV per formula unit", "methods_and_checks": ["DFT, from structures that the learned potential PET-MAD proposed. Each semilocal functional has its own relaxations, and any other method is a single point on those of r²SCAN+rVV10. A film is a bulk cell, strained from its own composition's stress-free polar phase. This phase takes its lowest orientation on that plane in r²SCAN+rVV10, while the polar one that it's set against isn't turned. The other methods mostly keep that orientation, which needn't be their lowest. The nearest checks against measurements follow, for r²SCAN+rVV10. The tetragonal phase's energy over the monoclinic's at 0 K, against the heats of that change in hot HfO2 and ZrO2: 28% too high on 2 values (mark 30%); the change is 98% off. This missed our marks. Whether the dopants with which one lab found a high remanent polarisation (Y, La, Sr, Ba, Nd, Sm and Er) favour polar over monoclinic HfO2, at 6.25%, more than those with a low one (Al, Ga, In, Mg, Co and Ni): 42 of 42 pairs go the right way. This met our marks. The order within either group wasn't tested. Which way HfO2's phases move with more Y, Sr, Ba, Mg or Ce, against experiment: 5 of 6 go the right way. This met our marks. The wrong one is Mg's."], "members": [{"member": "n = 0 (Hf32O64)", "note": "No value, as the tetragonal phase distorted past our own limits for counting it as that phase."}, {"member": "n = 1 (Hf30Y2O63)", "note": "Its own record lists a doubt. The cell that is listed as tetragonal is so only on average. It has distorted with the cell's own period, and only 11% of the Hf and Zr that could have eight bonds keep them. An undistorted tetragonal phase would lie higher.", "r²SCAN+rVV10": 20.9, "r²SCAN": 9.7, "PBEsol": 14.0, "LDA": 24.7, "HSE06": 8.3}, {"member": "n = 2 (Hf28Y4O62)", "note": "The polar phase isn't kept in r²SCAN. Its own record lists a doubt. The cell that is listed as tetragonal is so only on average. It has distorted with the cell's own period, and only 0% of the Hf and Zr that could have eight bonds keep them. An undistorted tetragonal phase would lie higher.", "PBEsol": -4.0, "LDA": -3.2, "HSE06": -4.5}]}, {"quantity": "the best-oriented polar phase's energy over that of the polar phase in the film's named orientation, in meV per formula unit", "methods_and_checks": ["DFT, from structures that the learned potential PET-MAD proposed. Each semilocal functional has its own relaxations, and any other method is a single point on those of r²SCAN+rVV10. A film is a bulk cell, strained from its own composition's stress-free polar phase. This phase takes its lowest orientation on that plane in r²SCAN+rVV10, while the polar one that it's set against isn't turned. The other methods mostly keep that orientation, which needn't be their lowest. The nearest checks against measurements follow, for r²SCAN+rVV10. The tetragonal phase's energy over the monoclinic's at 0 K, against the heats of that change in hot HfO2 and ZrO2: 28% too high on 2 values (mark 30%); the change is 98% off. This missed our marks. Whether the dopants with which one lab found a high remanent polarisation (Y, La, Sr, Ba, Nd, Sm and Er) favour polar over monoclinic HfO2, at 6.25%, more than those with a low one (Al, Ga, In, Mg, Co and Ni): 42 of 42 pairs go the right way. This met our marks. The order within either group wasn't tested. Which way HfO2's phases move with more Y, Sr, Ba, Mg or Ce, against experiment: 5 of 6 go the right way. This met our marks. The wrong one is Mg's."], "members": [{"member": "n = 0 (Hf32O64)", "r²SCAN+rVV10": -13.2, "r²SCAN": -13.3, "PBEsol": -11.8, "LDA": -11.4, "HSE06": -10.2, "RPA@r²SCAN": -13.4}, {"member": "n = 1 (Hf30Y2O63)", "r²SCAN+rVV10": -15.8, "r²SCAN": -15.6, "PBEsol": -14.4, "LDA": -14.4, "HSE06": -12.2}, {"member": "n = 2 (Hf28Y4O62)", "note": "The polar phase isn't kept in r²SCAN.", "r²SCAN+rVV10": -17.0, "PBEsol": -15.7, "LDA": -16.2, "HSE06": -12.5}], "agreement": {"margin": 2.0, "all methods": {"on_each_member's_sign": {"agree": 3, "disagree": 0}, "on_each_pair's_order": {"agree": 1, "disagree": 0, "too_close_to_tell": 2}}, "PBEsol against r²SCAN+rVV10": {"on_each_member's_sign": {"agree": 3, "disagree": 0}, "on_each_pair's_order": {"agree": 2, "disagree": 0, "too_close_to_tell": 1}, "mean_difference": 1.37, "mean_absolute_difference_as_percent_of_the_mean_size": 8.9, "mean_absolute_difference_in_changes_between_members_as_percent_of_their_mean_size": 2.6}, "LDA against r²SCAN+rVV10": {"on_each_member's_sign": {"agree": 3, "disagree": 0}, "on_each_pair's_order": {"agree": 2, "disagree": 0, "too_close_to_tell": 1}, "mean_difference": 1.33, "mean_absolute_difference_as_percent_of_the_mean_size": 8.7, "mean_absolute_difference_in_changes_between_members_as_percent_of_their_mean_size": 26.3}, "HSE06 against r²SCAN+rVV10": {"on_each_member's_sign": {"agree": 3, "disagree": 0}, "on_each_pair's_order": {"agree": 1, "disagree": 0, "too_close_to_tell": 2}, "mean_difference": 3.7, "mean_absolute_difference_as_percent_of_the_mean_size": 24.1, "mean_absolute_difference_in_changes_between_members_as_percent_of_their_mean_size": 39.5}, "r²SCAN against r²SCAN+rVV10": {"on_each_member's_sign": {"agree": 2, "disagree": 0}, "on_each_pair's_order": {"agree": 1, "disagree": 0}, "mean_difference": 0.05, "mean_absolute_difference_as_percent_of_the_mean_size": 1.0, "mean_absolute_difference_in_changes_between_members_as_percent_of_their_mean_size": 11.5}}}, {"quantity": "the polar phase's gap, in eV", "methods_and_checks": ["DFT, from structures that the learned potential PET-MAD proposed. Each semilocal functional has its own relaxations, and any other method is a single point on those of r²SCAN+rVV10. A film is a bulk cell, strained from its own composition's stress-free polar phase. The gap counts a defect's level. The nearest checks against measurements follow. The HSE06 gap, against a film of Hf0.5Zr0.5O2: 6% too high on 1 value (mark 10%). This met our marks."], "members": [{"member": "n = 0 (Hf32O64)", "r²SCAN+rVV10": 4.97, "r²SCAN": 5.01, "PBEsol": 4.39, "LDA": 4.36, "HSE06": 6.14, "G₀W₀@r²SCAN": 6.44}, {"member": "n = 1 (Hf30Y2O63)", "r²SCAN+rVV10": 3.83, "r²SCAN": 3.93, "PBEsol": 3.44, "LDA": 3.38, "HSE06": 4.95}, {"member": "n = 2 (Hf28Y4O62)", "note": "The polar phase isn't kept in r²SCAN.", "r²SCAN+rVV10": 4.23, "PBEsol": 3.8, "LDA": 3.75, "HSE06": 5.37}], "agreement": {"margin": 0.03, "all methods": {"on_each_member's_sign": {"agree": 3, "disagree": 0}, "on_each_pair's_order": {"agree": 3, "disagree": 0}}, "PBEsol against r²SCAN+rVV10": {"on_each_member's_sign": {"agree": 3, "disagree": 0}, "on_each_pair's_order": {"agree": 3, "disagree": 0}, "mean_difference": -0.467, "mean_absolute_difference_as_percent_of_the_mean_size": 10.7, "mean_absolute_difference_in_changes_between_members_as_percent_of_their_mean_size": 16.7}, "LDA against r²SCAN+rVV10": {"on_each_member's_sign": {"agree": 3, "disagree": 0}, "on_each_pair's_order": {"agree": 3, "disagree": 0}, "mean_difference": -0.513, "mean_absolute_difference_as_percent_of_the_mean_size": 11.8, "mean_absolute_difference_in_changes_between_members_as_percent_of_their_mean_size": 14.0}, "HSE06 against r²SCAN+rVV10": {"on_each_member's_sign": {"agree": 3, "disagree": 0}, "on_each_pair's_order": {"agree": 3, "disagree": 0}, "mean_difference": 1.14, "mean_absolute_difference_as_percent_of_the_mean_size": 26.3, "mean_absolute_difference_in_changes_between_members_as_percent_of_their_mean_size": 4.4}, "r²SCAN against r²SCAN+rVV10": {"on_each_member's_sign": {"agree": 2, "disagree": 0}, "on_each_pair's_order": {"agree": 1, "disagree": 0}, "mean_difference": 0.07, "mean_absolute_difference_as_percent_of_the_mean_size": 1.6, "mean_absolute_difference_in_changes_between_members_as_percent_of_their_mean_size": 5.3}}}, {"quantity": "the barrier to uniform reversal by the tetragonal structure, in meV per formula unit", "methods_and_checks": ["DFT, from structures that the learned potential PET-MAD proposed. Each semilocal functional has its own relaxations, and any other method is a single point on those of r²SCAN+rVV10. A film is a bulk cell, strained from its own composition's stress-free polar phase. A barrier is its top over the starting state, so it leaves out the larger climb from any lower structure on the way. Barriers have no measured values. The nearest checks against measurements follow, for r²SCAN+rVV10. The steepest slope of a uniform reversal's energy against its polarisation, on the route where it's least, against the coercive fields along c of (111) HfO2 films with Ce, Y or Zr: 7.7 times as large on 5 values (mark 50%). This missed our marks. Films switch by nuclei and moving walls."], "members": [{"member": "n = 0 (Hf32O64)", "r²SCAN+rVV10": 84.6, "r²SCAN": 82.1, "PBEsol": 81.0, "LDA": 84.7, "HSE06": 83.1, "RPA@r²SCAN": 90.3}, {"member": "n = 1 (Hf30Y2O63)", "note": "Its own record lists a doubt. In r²SCAN the band by the tetragonal structure falls into another phase, and has its top between two forms of that, so its top (47.6 meV per formula unit) isn't counted as this route's barrier. In PBEsol the band by the tetragonal structure falls into another phase, and has its top between two forms of that, so its top (50.3 meV per formula unit) isn't counted as this route's barrier.", "r²SCAN+rVV10": 58.3, "LDA": 60.9, "HSE06": 50.1}, {"member": "n = 2 (Hf28Y4O62)", "note": "No value, as the reversed state relaxed to a structure nearer to the tetragonal phase."}], "agreement": {"margin": 2.0, "all methods": {"on_each_member's_sign": {"agree": 2, "disagree": 0}, "on_each_pair's_order": {"agree": 1, "disagree": 0}}, "LDA against r²SCAN+rVV10": {"on_each_member's_sign": {"agree": 2, "disagree": 0}, "on_each_pair's_order": {"agree": 1, "disagree": 0}, "mean_difference": 1.35, "mean_absolute_difference_as_percent_of_the_mean_size": 1.9, "mean_absolute_difference_in_changes_between_members_as_percent_of_their_mean_size": 9.5}, "HSE06 against r²SCAN+rVV10": {"on_each_member's_sign": {"agree": 2, "disagree": 0}, "on_each_pair's_order": {"agree": 1, "disagree": 0}, "mean_difference": -4.85, "mean_absolute_difference_as_percent_of_the_mean_size": 6.8, "mean_absolute_difference_in_changes_between_members_as_percent_of_their_mean_size": 25.5}}}, {"quantity": "the barrier to uniform reversal across the cation planes, in meV per formula unit", "methods_and_checks": ["DFT, from structures that the learned potential PET-MAD proposed. Each semilocal functional has its own relaxations, and any other method is a single point on those of r²SCAN+rVV10. A film is a bulk cell, strained from its own composition's stress-free polar phase. A barrier is its top over the starting state, so it leaves out the larger climb from any lower structure on the way. Barriers have no measured values. The nearest checks against measurements follow, for r²SCAN+rVV10. The steepest slope of a uniform reversal's energy against its polarisation, on the route where it's least, against the coercive fields along c of (111) HfO2 films with Ce, Y or Zr: 7.7 times as large on 5 values (mark 50%). This missed our marks. Films switch by nuclei and moving walls."], "members": [{"member": "n = 0 (Hf32O64)", "r²SCAN+rVV10": 169.7, "r²SCAN": 190.6, "PBEsol": 171.2, "LDA": 158.1, "HSE06": 208.5, "RPA@r²SCAN": 174.3}, {"member": "n = 1 (Hf30Y2O63)", "r²SCAN+rVV10": 167.9, "r²SCAN": 185.7, "PBEsol": 168.0, "LDA": 157.7, "HSE06": 202.3}, {"member": "n = 2 (Hf28Y4O62)", "note": "The polar phase isn't kept in r²SCAN.", "r²SCAN+rVV10": 187.6, "PBEsol": 183.2, "LDA": 177.3, "HSE06": 212.4}], "agreement": {"margin": 2.0, "all methods": {"on_each_member's_sign": {"agree": 3, "disagree": 0}, "on_each_pair's_order": {"agree": 2, "disagree": 0, "too_close_to_tell": 1}}, "PBEsol against r²SCAN+rVV10": {"on_each_member's_sign": {"agree": 3, "disagree": 0}, "on_each_pair's_order": {"agree": 2, "disagree": 0, "too_close_to_tell": 1}, "mean_difference": -0.933, "mean_absolute_difference_as_percent_of_the_mean_size": 1.1, "mean_absolute_difference_in_changes_between_members_as_percent_of_their_mean_size": 29.9}, "LDA against r²SCAN+rVV10": {"on_each_member's_sign": {"agree": 3, "disagree": 0}, "on_each_pair's_order": {"agree": 2, "disagree": 0, "too_close_to_tell": 1}, "mean_difference": -10.7, "mean_absolute_difference_as_percent_of_the_mean_size": 6.1, "mean_absolute_difference_in_changes_between_members_as_percent_of_their_mean_size": 7.1}, "HSE06 against r²SCAN+rVV10": {"on_each_member's_sign": {"agree": 3, "disagree": 0}, "on_each_pair's_order": {"agree": 2, "disagree": 0, "too_close_to_tell": 1}, "mean_difference": 32.7, "mean_absolute_difference_as_percent_of_the_mean_size": 18.7, "mean_absolute_difference_in_changes_between_members_as_percent_of_their_mean_size": 71.1}, "r²SCAN against r²SCAN+rVV10": {"on_each_member's_sign": {"agree": 2, "disagree": 0}, "on_each_pair's_order": {"agree": 0, "disagree": 0, "too_close_to_tell": 1}, "mean_difference": 19.3, "mean_absolute_difference_as_percent_of_the_mean_size": 11.5, "mean_absolute_difference_in_changes_between_members_as_percent_of_their_mean_size": null}}}, {"quantity": "the barrier on the lowest free path found, in meV per formula unit", "methods_and_checks": ["DFT, from structures that the learned potential PET-MAD proposed. Each semilocal functional has its own relaxations, and any other method is a single point on those of r²SCAN+rVV10. A film is a bulk cell, strained from its own composition's stress-free polar phase. A barrier is its top over the starting state, so it leaves out the larger climb from any lower structure on the way. On a free path the rows of atoms needn't reverse in step, so its barrier depends on the cell's size. The main method is r²SCAN+rVV10. The other methods have only the saddle that is highest in the main one. Barriers have no measured values. The nearest checks against measurements follow, for r²SCAN+rVV10. The steepest slope of a uniform reversal's energy against its polarisation, on the route where it's least, against the coercive fields along c of (111) HfO2 films with Ce, Y or Zr: 7.7 times as large on 5 values (mark 50%). This missed our marks. Films switch by nuclei and moving walls."], "members": [{"member": "n = 0 (Hf32O64)", "note": "Its rows are in step at its top. Its own record lists a doubt. In PET-MAD the free path passes through a structure 68 meV per formula unit below both polar states. The barrier that is given counts from the start, and the climb out of that structure is larger. On the free path HSE06 has only a point at the r²SCAN+rVV10 top, and is much lower there. Its own top may lie elsewhere on that path and be higher.", "r²SCAN+rVV10": 30.8, "r²SCAN": 17.7, "PBEsol": 26.7, "LDA": 43.5, "HSE06": 16.4}, {"member": "n = 1 (Hf30Y2O63)", "note": "Its rows are in step at its top. Its own record lists a doubt. In PET-MAD the free path passes through a structure 75 meV per formula unit below both polar states. The barrier that is given counts from the start, and the climb out of that structure is larger. The structure found as the free path's top lies no higher than an end of its path in HSE06 (-1.9 meV per formula unit), so it's no top there, and isn't given as a barrier. r²SCAN+rVV10 found no saddle near the free path's top, which was only relaxed across PET-MAD's path, and wasn't relaxed in other functionals. The free path's top lies at 0.29 eV a cell in PET-MAD and 0.30 in r²SCAN+rVV10, where an atom has moved 0.72 Å from the path. So the search is a poor guide here, and it wasn't tested that this saddle still joins the two states.", "r²SCAN+rVV10": 9.5}, {"member": "n = 2 (Hf28Y4O62)", "note": "The polar phase isn't kept in r²SCAN. Not every route had a reversed state to search towards. Its own record lists a doubt. In LDA no saddle was found near the free path's top, so it has no value there.", "r²SCAN+rVV10": 36.1, "PBEsol": 34.1, "HSE06": 32.7}], "agreement": {"margin": 2.0, "all methods": {"on_each_member's_sign": {"agree": 2, "disagree": 0}, "on_each_pair's_order": {"agree": 1, "disagree": 0}}, "PBEsol against r²SCAN+rVV10": {"on_each_member's_sign": {"agree": 2, "disagree": 0}, "on_each_pair's_order": {"agree": 1, "disagree": 0}, "mean_difference": -3.05, "mean_absolute_difference_as_percent_of_the_mean_size": 9.1, "mean_absolute_difference_in_changes_between_members_as_percent_of_their_mean_size": 39.6}, "HSE06 against r²SCAN+rVV10": {"on_each_member's_sign": {"agree": 2, "disagree": 0}, "on_each_pair's_order": {"agree": 1, "disagree": 0}, "mean_difference": -8.9, "mean_absolute_difference_as_percent_of_the_mean_size": 26.6, "mean_absolute_difference_in_changes_between_members_as_percent_of_their_mean_size": 207.5}}}, {"quantity": "the polarisation that reverses by the tetragonal structure, in μC/cm²", "methods_and_checks": ["DFT, from structures that the learned potential PET-MAD proposed. Each semilocal functional has its own relaxations, and any other method is a single point on those of r²SCAN+rVV10. A film is a bulk cell, strained from its own composition's stress-free polar phase. The nearest checks against measurements follow, for r²SCAN+rVV10. The polarisation by the tetragonal route, against spontaneous ones inferred from Y-doped HfO2 films: 12% off on 3 values (mark 20%). This met our marks. That polarisation, against √3 times the remanent one of (111) HfO2 films with Ce, Y or Zr: 2.1 times as large on 5 values (mark 20%); the changes are 46% off; 2 of 2 go the right way. This missed our marks. A remanent value counts only the part of a film that is polar and switches."], "members": [{"member": "n = 0 (Hf32O64)", "r²SCAN+rVV10": 46.4, "r²SCAN": 43.9, "PBEsol": 47.1, "LDA": 50.6}, {"member": "n = 1 (Hf30Y2O63)", "r²SCAN+rVV10": 42.2, "r²SCAN": 39.8, "PBEsol": 42.9, "LDA": 46.4}, {"member": "n = 2 (Hf28Y4O62)", "note": "No value, as the reversed state relaxed to a structure nearer to the tetragonal phase."}], "agreement": {"margin": 0.3, "all methods": {"on_each_member's_sign": {"agree": 2, "disagree": 0}, "on_each_pair's_order": {"agree": 1, "disagree": 0}}, "r²SCAN against r²SCAN+rVV10": {"on_each_member's_sign": {"agree": 2, "disagree": 0}, "on_each_pair's_order": {"agree": 1, "disagree": 0}, "mean_difference": -2.45, "mean_absolute_difference_as_percent_of_the_mean_size": 5.5, "mean_absolute_difference_in_changes_between_members_as_percent_of_their_mean_size": 2.4}, "PBEsol against r²SCAN+rVV10": {"on_each_member's_sign": {"agree": 2, "disagree": 0}, "on_each_pair's_order": {"agree": 1, "disagree": 0}, "mean_difference": 0.7, "mean_absolute_difference_as_percent_of_the_mean_size": 1.6, "mean_absolute_difference_in_changes_between_members_as_percent_of_their_mean_size": 0.0}, "LDA against r²SCAN+rVV10": {"on_each_member's_sign": {"agree": 2, "disagree": 0}, "on_each_pair's_order": {"agree": 1, "disagree": 0}, "mean_difference": 4.2, "mean_absolute_difference_as_percent_of_the_mean_size": 9.5, "mean_absolute_difference_in_changes_between_members_as_percent_of_their_mean_size": 0.0}}}, {"quantity": "the polarisation that reverses across the cation planes, in μC/cm²", "methods_and_checks": ["DFT, from structures that the learned potential PET-MAD proposed. Each semilocal functional has its own relaxations, and any other method is a single point on those of r²SCAN+rVV10. A film is a bulk cell, strained from its own composition's stress-free polar phase. The nearest checks against measurements follow, for r²SCAN+rVV10. The polarisation by the tetragonal route, against spontaneous ones inferred from Y-doped HfO2 films: 12% off on 3 values (mark 20%). This met our marks. That polarisation, against √3 times the remanent one of (111) HfO2 films with Ce, Y or Zr: 2.1 times as large on 5 values (mark 20%); the changes are 46% off; 2 of 2 go the right way. This missed our marks. A remanent value counts only the part of a film that is polar and switches."], "members": [{"member": "n = 0 (Hf32O64)", "r²SCAN+rVV10": 70.9, "r²SCAN": 72.8, "PBEsol": 70.3, "LDA": 68.8}, {"member": "n = 1 (Hf30Y2O63)", "r²SCAN+rVV10": 69.9, "r²SCAN": 71.8, "PBEsol": 69.3, "LDA": 67.7}, {"member": "n = 2 (Hf28Y4O62)", "note": "The polar phase isn't kept in r²SCAN.", "r²SCAN+rVV10": 70.7, "PBEsol": 74.5, "LDA": 69.1}], "agreement": {"margin": 0.3, "all methods": {"on_each_member's_sign": {"agree": 3, "disagree": 0}, "on_each_pair's_order": {"agree": 2, "disagree": 0, "too_close_to_tell": 1}}, "PBEsol against r²SCAN+rVV10": {"on_each_member's_sign": {"agree": 3, "disagree": 0}, "on_each_pair's_order": {"agree": 2, "disagree": 0, "too_close_to_tell": 1}, "mean_difference": 0.867, "mean_absolute_difference_as_percent_of_the_mean_size": 2.4, "mean_absolute_difference_in_changes_between_members_as_percent_of_their_mean_size": 440.0}, "LDA against r²SCAN+rVV10": {"on_each_member's_sign": {"agree": 3, "disagree": 0}, "on_each_pair's_order": {"agree": 2, "disagree": 0, "too_close_to_tell": 1}, "mean_difference": -1.97, "mean_absolute_difference_as_percent_of_the_mean_size": 2.8, "mean_absolute_difference_in_changes_between_members_as_percent_of_their_mean_size": 60.0}, "r²SCAN against r²SCAN+rVV10": {"on_each_member's_sign": {"agree": 2, "disagree": 0}, "on_each_pair's_order": {"agree": 1, "disagree": 0}, "mean_difference": 1.9, "mean_absolute_difference_as_percent_of_the_mean_size": 2.7, "mean_absolute_difference_in_changes_between_members_as_percent_of_their_mean_size": 0.0}}}]}